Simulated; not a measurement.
{"formula": "SrVF6", "space_group": "P-1", "property": "magnetic ordering temperature, exchange couplings and magnons", "method": {"name": "r²SCAN+U (U = 1 eV on V) fit to collinear orders' energies, with a classical Monte Carlo", "program": "The DFT code and UppASD 6.0.2", "known_error": "On oxides and fluorides with a U it was mostly too low, and came within a quarter of the measured ordering temperature for 7 of 9 in our first test but only 1 of 11 in a second, where it gave 0.1 to 2 times the measured one, and it was far too high for a ferromagnetic iodide."}, "notes": ["These values belong to the calculated collinear order, which may well not be the real one, and another order would have others.", "The couplings are from the energies of collinear orders, with the relaxed crystal held. 20 runs were made, in cells of up to 32 atoms. The k-meshes have 24 to 60 points.", "The Curie–Weiss temperature is much rougher than an ordering temperature, and can have the wrong sign where couplings compete.", "A coupling's neighbours are the number of such pairs that an atom of its first site has, on average.", "With the same couplings, quantum spins S would have mean-field and Curie–Weiss temperatures (S + 1)/S times as large as these classical ones.", "With a U the couplings and magnons may still be too strong. Classical spins order too low, which can hide that in the temperature.", "The remaining notes are on the crystal's structure and ground state.", "In our tests on five chlorides and bromides, the gap in r²SCAN with a U was up to 1.5 eV too narrow. We have tested no fluoride, whose gap may be several eV too narrow.", "r²SCAN+U can choose the wrong magnetic order, or give one to a crystal that really has none.", "A U can give moments to a compound with one d electron that really has none, as it does the metal SrVO₃, and VO₂, whose ions really pair.", "With a U, an order of the d orbitals can distort a crystal far more than it really does."], "caution": "The crystal's structure or ground state is in some doubt; see the notes after the results.", "values": {"curie_temperature_K": 1.2, "mean_field_temperature_K": 1.8, "curie_weiss_temperature_K": 1.8, "model_keeps_the_order": true, "magnon_bandwidth_meV": 1.8, "spin_wave_stiffness_meV_Å2": 3.0, "exchange_stiffness_pJ_per_m": 0.01, "mean_spins_with_what_they_induce_μB": {"V": 1.0}, "chief_couplings": [{"pair": "V–V", "distance_Å": 4.63, "neighbours": 2, "J_meV": 0.06}, {"pair": "V–V", "distance_Å": 4.65, "neighbours": 2, "J_meV": 0.14}, {"pair": "V–V", "distance_Å": 4.82, "neighbours": 2, "J_meV": 0.01}, {"pair": "V–V", "distance_Å": 6.2, "neighbours": 4, "J_meV": 0.01}, {"pair": "V–V", "distance_Å": 6.88, "neighbours": 2, "J_meV": -0.01}]}, "structure": {"cell": {"a": 4.626, "b": 4.646, "c": 4.819, "alpha": 98.12, "beta": 98.09, "gamma": 98.47}, "sites": [["Sr", "1a", 0, 0, 0], ["V", "1h", 0.5, 0.5, 0.5], ["F", "2i", 0.1886, 0.2582, 0.5767], ["F", "2i", 0.2504, 0.5717, 0.1878], ["F", "2i", 0.4251, 0.8165, 0.747]], "relaxed_in": "r²SCAN+U (U = 1 eV on V)", "starting_structure": "a calculated one, made by putting other elements into a structure from the Materials Project or the Crystallography Open Database and relaxing it with the learned potential PET-OMat"}, "ground_state": {"method": "r²SCAN+U", "program": "dft", "energy_above_hull_meV_per_atom": 0, "magnetic_order": "ferromagnetic", "kind_of_order_is_decided_in_this_method": false}, "notes_on_the_results": {"notes": ["They are fitted to E = −Σ J e·e over pairs of unit vectors, so a positive J favours parallel spins. There are 7 couplings, out to 6.9 Å, which take in those of longer bonds. Of the couplings, 1 is too small to tell from none, and taken as none. The fit misses the energies by 0.00 meV per spin, where those energies span 0.45 meV per spin.", "All of one atom's couplings add up to: V +0.46 meV.", "In the model this order is stable against every small turn, so no spiral, canting or other order lies lower.", "The magnons are from linear spin-wave theory without anisotropy. Their stiffness is the geometric mean of three principal values that run from 1.5 to 6.7 meV Å².", "The remaining notes are on the crystal's structure and ground state.", "The crystal's relaxation moved far from the starting structure.", "The crystal's relaxation began in space group R-3 with 8 atoms in the primitive cell, and didn't keep that symmetry.", "The magnetic order is undecided, since the lowest states are too close to rank with confidence.", "The gap depends on the order: in r²SCAN+U and on the same k-points, another state, with opposed spins and no net moment, has a gap that is 0.11 eV wider."]}, "run_times": {"this_property": ["r²SCAN+U single point, 20 runs (spin-polarised): from 6 s (16 atoms, 60 k-points) to 23 s (32 atoms, 24 k-points) on 16 vCPUs (AMD EPYC), summing to 3.6 min.", "UppASD, classical Heisenberg Monte Carlo temperature scan with the model's ground state and spin waves (1 spin and 6 couplings per cell, supercells of some thousands of spins): 23 s on 16 vCPUs (AMD EPYC).", "Together these used 65 vCPU-minutes."]}}